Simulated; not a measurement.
{"layers_of": "AlF", "formula": "AlF", "series": "Only the coverage changes.", "face": "NiAl(100)", "about": "Part of a network of reactions for the thermal atomic layer deposition of NiAl on itself. The slab was cut from the crystal at rev-vdW-DF2's lattice (a = 2.881 Å), and is 8.6 Å thick, with its lowest 57% of atoms held and Al outermost. In rev-vdW-DF2 its surface energy is 26% above that of the lowest face that was tried, (110), at chemical potentials midway between those of the film's equilibria with its two neighbouring solids. In rev-vdW-DF2's tests of this slab with Cl, CO and an adatom, a finer k-mesh than the energies' moved an energy of adsorption by up to 0.02 eV (1.4%), a wider cell (where the site was the same) by 0.007 eV (0.4%), and more held layers by 0.03 eV (1.9%), where the percentages are of those energies' mean size.", "method": "Plane-wave PAW DFT in our DFT code. rev-vdW-DF2 made the structures and vibrations, from starts that learned potentials proposed, and r²SCAN+rVV10, optB88-vdW and RPBE are single points on those structures. optB88-vdW is close kin to rev-vdW-DF2, so their agreement shows little. RPBE has no dispersion, so it binds large fragments too weakly, to the slab and to each other. A star marks what is adsorbed. Energies are electronic, with no zero-point energy unless they say so. PET-MAD ran with D3 dispersion. The slab is Al48Ni36, with its lowest 48 atoms held, in a cell of 1.00 nm² by 25 Å, with a dipole correction. Its k-mesh is 2×2 shifted for structures and 3×3 shifted for energies, which are extrapolated from a Gaussian smearing of 0.2 eV. Each energy had a search for lower electronic states. rev-vdW-DF2's also tested for a magnet, and the other methods have spin only where it found one. Each layer is the lowest that was found with every copy whole and touching the slab, and with no atom of the slab over about 1.8 Å from its site. It has to repeat with the cell, so an order that doesn't fit is missed. Copies may not come within bonding distance, of about 1.25 single bonds, except by metal, Si or B atoms, or as bare P. Nothing here tests a layer against breaking up, or against a compound of the film.", "known_errors": ["Against 9 binding energies of H, O and small molecules on Ru, Rh and Ir, derived from measurements, the mean absolute error was 0.33 eV (29% of the mean size) in rev-vdW-DF2, 0.49 (43%) in r²SCAN+rVV10, 0.33 (29%) in optB88-vdW and 0.29 (25%) in RPBE. In rev-vdW-DF2, all of them were too strong. RPBE's error is mostly that of NH₃ and two alkanes, which it binds too weakly or not at all. In rev-vdW-DF2, 7 differences between them of over 0.2 eV (0.61 on average) were 25% off, and 100% had the right sign. So rev-vdW-DF2 missed our pass mark (0.2 eV and 25%, with differences under 50% off and 85% right in sign). Trends between faces are barely tested. No measured case had a halogen, a precursor or a large ligand, or was on Mo or a compound.", "Against the 7 densest layers seen in vacuum on Ru and Rh, the mean absolute error was 0.10 of a layer (17% of the mean size) in rev-vdW-DF2, 0.14 (23%) in r²SCAN+rVV10, 0.10 (17%) in optB88-vdW and 0.08 (14%) in RPBE. Ours end where one more molecule binds by under 30 kT, partly at assumed temperatures, and Cl's and Br's were 56% and 31% too dense in rev-vdW-DF2, though slow sticking may limit the measured ones. Against 2 measured falls of binding with coverage on Ru, the mean absolute error was 0.18 eV (41% of the mean size) in rev-vdW-DF2, 0.15 (34%) in r²SCAN+rVV10, 0.18 (40%) in optB88-vdW and 0.07 (16%) in RPBE. So rev-vdW-DF2 met our pass mark (20% in the layers, and 0.2 eV and 50% in the falls). No measured case was of a large ligand, or on Mo or a compound.", "For 42 random fragments and faces, a search twice as long from another seed differed by 0.010 eV a copy on average over 216 counts (4% of their mean change with coverage), and 0.24 at worst, where no atom of the slab had moved by over 0.8 Å. Where one had, it was 0.037 eV a copy on average over 69 counts (11% of their mean change with coverage), and 0.23 at worst.", "In 54 random cases with no spin in the narrower cells, VASP's r²SCAN+rVV10 gave the changes in a copy's mean energy with coverage within 0.011 eV of this program's on average (2.4% of their mean size), and 0.05 eV at worst."], "search": "At each count the learned potential PET-MAD began 80 to 112 relaxations, of ordered and random arrangements and of changes to the lowest. Another learned potential also ranked the lowest, with short anneals. DFT relaxed up to 4 of each count, and a lower one may exist.", "reaction": "AlF(g) → AlF*", "how_to_read": "A further copy's energy is the mean for those added since the row before. Structures have z from the clean slab's highest atom. Only the last listed copy vibrates, with everything else still, and it needn't be a typical one.", "clean_face_in_rev-vdW-DF2": {"sides_Å": [[10.39, 0.0], [-3.99, 9.59]], "repeats_of_its_smallest_cell": 12, "work_function_eV": 4.22, "highest_atoms_Å": "Ni 2.40 8.79 -1.36; Ni 4.79 7.19 -1.37; Ni 7.19 5.59 -1.36; Ni -1.60 7.99 -1.37; Ni 0.80 6.39 -1.37; Ni 3.20 4.79 -1.37; Ni 5.59 3.20 -1.37; Ni 7.99 1.60 -1.36; Ni -0.80 4.00 -1.36; Ni 1.60 2.40 -1.36; Ni 3.99 0.80 -1.37; Ni 0.00 0.00 -1.37; Al 2.80 6.79 0.00; Al 5.19 5.19 0.00; Al 7.59 3.59 0.00; Al -1.20 5.99 0.00; Al 1.20 4.40 0.00; Al 3.60 2.80 0.00; Al 5.99 1.20 0.00; Al 4.39 9.19 0.00; Al -0.40 2.00 0.00; Al 2.00 0.40 0.00; Al 0.40 8.39 0.00; Al 6.79 7.59 0.00"}, "layers": [{"copies": 1, "per_nm²": 1.0, "each_further_copy_eV": {"rev-vdW-DF2": -2.44, "r²SCAN+rVV10": -2.88, "optB88-vdW": -2.43, "RPBE": -2.34, "range": "0.54 eV, 21% of their mean size (0.45 eV without RPBE)", "signs": "agree"}, "in_rev-vdW-DF2": {"copies_by_their_bonds": {"Al to 4 Al": 1}, "bonds_to_the_slab_Å": {"Al–Al": "2.67"}, "mean_bader_charge_e": -0.04, "work_function_eV": 5.08, "largest_move_of_a_slab_atom_Å": 0.23, "the_last_copy's_wavenumbers_cm-1": "80 81 188 191 201 784", "structure_Å": "Al 5.59 3.20 1.90; F 5.59 3.20 3.58"}}, {"copies": 4, "per_nm²": 4.0, "each_further_copy_eV": {"rev-vdW-DF2": -2.17, "r²SCAN+rVV10": -2.73, "optB88-vdW": -2.08, "RPBE": -1.9, "range": "0.83 eV, 37% of their mean size (0.65 eV without RPBE)", "signs": "agree"}, "mean_of_all_copies_eV": {"rev-vdW-DF2": -2.24, "r²SCAN+rVV10": -2.77, "optB88-vdW": -2.16, "RPBE": -2.01}, "in_rev-vdW-DF2": {"copies_by_their_bonds": {"Al to 4 Al": 4}, "bonds_to_the_slab_Å": {"Al–Al": "2.77 to 2.78"}, "to_the_nearest_other_copy_Å": "1.90", "contacts_of_bonding_length_between_copies": {"Al–Al": 4, "Al–F": 4}, "mean_bader_charge_e": 0.02, "work_function_eV": 4.48, "largest_move_of_a_slab_atom_Å": 0.15, "the_last_copy's_wavenumbers_cm-1": "116 175 188 245 321 436", "structure_Å": "Al 4.00 0.81 1.93; F 4.80 2.00 3.17; Al -1.59 8.00 1.93; F -0.80 9.20 3.17; Al 7.19 5.60 1.93; F 7.99 6.80 3.17; Al 5.60 3.20 1.93; F 6.39 4.40 3.17"}}, {"copies": 6, "per_nm²": 6.0, "each_further_copy_eV": {"rev-vdW-DF2": -2.12, "r²SCAN+rVV10": -2.72, "optB88-vdW": -2.06, "RPBE": -1.73, "range": "0.99 eV, 46% of their mean size (0.66 eV without RPBE)", "signs": "agree"}, "mean_of_all_copies_eV": {"rev-vdW-DF2": -2.2, "r²SCAN+rVV10": -2.75, "optB88-vdW": -2.13, "RPBE": -1.92}, "in_rev-vdW-DF2": {"copies_by_their_bonds": {"Al to 4 Al": 6}, "bonds_to_the_slab_Å": {"Al–Al": "2.61 to 3.14"}, "to_the_nearest_other_copy_Å": "1.85 to 1.90", "contacts_of_bonding_length_between_copies": {"Al–F": 6, "Al–Al": 6}, "mean_bader_charge_e": -0.05, "work_function_eV": 4.55, "largest_move_of_a_slab_atom_Å": 0.2, "the_last_copy's_wavenumbers_cm-1": "133 170 209 267 316 516", "structure_Å": "Al 8.10 1.61 1.75; F 9.23 0.99 3.17; Al 2.93 4.81 1.96; F 4.09 5.66 3.13; Al 4.75 6.89 1.87; F 5.29 7.99 3.19; Al -1.62 8.10 1.89; F -0.55 7.26 3.16; Al -4.22 9.33 2.18; F -2.70 8.96 3.18; Al 0.57 6.41 1.88; F 1.53 5.48 3.13"}}, {"copies": 8, "per_nm²": 8.0, "each_further_copy_eV": {"rev-vdW-DF2": -2.29, "r²SCAN+rVV10": -2.52, "optB88-vdW": -2.42, "RPBE": -1.81, "range": "0.71 eV, 31% of their mean size (0.23 eV without RPBE)", "signs": "agree"}, "mean_of_all_copies_eV": {"rev-vdW-DF2": -2.22, "r²SCAN+rVV10": -2.69, "optB88-vdW": -2.2, "RPBE": -1.89}, "in_rev-vdW-DF2": {"copies_by_their_bonds": {"Al to 1 Al": 4, "Al to 4 Al": 2, "Al to 2 Al": 2}, "bonds_to_the_slab_Å": {"Al–Al": "2.52 to 3.02"}, "to_the_nearest_other_copy_Å": "1.81 to 1.88", "contacts_of_bonding_length_between_copies": {"Al–Al": 5, "Al–F": 7}, "work_function_eV": 4.55, "largest_move_of_a_slab_atom_Å": 0.17, "the_last_copy_is_bonded": "Al to 1 Al", "the_last_copy's_wavenumbers_cm-1": "116 118 197 317 355 771", "structure_Å": "Al 1.51 2.39 1.74; F 1.89 1.44 3.31; Al -0.84 7.02 2.41; F 0.79 6.40 3.22; Al 2.42 6.44 2.43; F 3.11 7.84 3.35; Al -3.17 5.49 1.83; F -2.03 5.90 3.30; Al 4.79 4.15 2.32; F 3.43 5.16 3.23; Al 2.78 -0.02 2.53; F 4.36 0.66 3.25; Al 5.65 1.73 2.50; F 7.03 0.93 3.40; Al 4.17 9.23 2.69; F 5.46 9.24 3.75"}}, {"copies": 10, "per_nm²": 10.0, "each_further_copy_eV": {"rev-vdW-DF2": -2.05, "r²SCAN+rVV10": -2.67, "optB88-vdW": -1.99, "RPBE": -1.54, "range": "1.13 eV, 55% of their mean size (0.68 eV without RPBE)", "signs": "agree"}, "mean_of_all_copies_eV": {"rev-vdW-DF2": -2.19, "r²SCAN+rVV10": -2.69, "optB88-vdW": -2.16, "RPBE": -1.82}, "in_rev-vdW-DF2": {"copies_by_their_bonds": {"Al to 1 Al": 6, "Al to 4 Al": 2, "Al to 2 Al": 2}, "bonds_to_the_slab_Å": {"Al–Al": "2.52 to 2.94"}, "to_the_nearest_other_copy_Å": "1.77 to 1.91", "contacts_of_bonding_length_between_copies": {"Al–Al": 13, "Al–F": 10}, "work_function_eV": 4.11, "largest_move_of_a_slab_atom_Å": 0.23, "the_last_copy_is_bonded": "Al to 1 Al", "the_last_copy's_wavenumbers_cm-1": "159 243 334 377 431 535", "structure_Å": "Al 1.85 2.53 1.60; F 0.99 2.65 3.28; Al -0.58 7.29 2.11; F 0.79 6.67 3.24; Al 2.43 6.54 2.45; F 3.19 7.85 3.44; Al -3.17 4.35 2.52; F -1.64 3.51 3.52; Al 4.45 4.16 2.22; F 3.27 5.17 3.31; Al 3.80 0.58 1.64; F 4.54 0.94 3.30; Al -3.47 6.90 2.48; F -1.89 7.60 3.33; Al 5.99 1.89 2.51; F 7.12 0.78 3.40; Al 4.40 9.09 2.72; F 5.69 7.90 3.42; Al -0.67 2.35 2.59; F -0.87 0.81 3.49"}}, {"copies": 11, "per_nm²": 11.0, "each_further_copy_eV": {"rev-vdW-DF2": -1.59, "r²SCAN+rVV10": -2.31, "optB88-vdW": -1.52, "RPBE": -1.05, "range": "1.26 eV, 78% of their mean size (0.79 eV without RPBE)", "signs": "agree"}, "mean_of_all_copies_eV": {"rev-vdW-DF2": -2.13, "r²SCAN+rVV10": -2.65, "optB88-vdW": -2.1, "RPBE": -1.75}, "in_rev-vdW-DF2": {"copies_by_their_bonds": {"Al to 2 Al": 5, "Al to 1 Al": 4, "Al to 4 Al and 1 Ni": 1, "Al to 3 Al": 1}, "bonds_to_the_slab_Å": {"Al–Al": "2.55 to 3.16", "Al–Ni": "2.77"}, "to_the_nearest_other_copy_Å": "1.81 to 1.90", "contacts_of_bonding_length_between_copies": {"Al–F": 11, "Al–Al": 15}, "work_function_eV": 4.25, "largest_move_of_a_slab_atom_Å": 0.25, "the_last_copy_is_bonded": "Al to 1 Al", "the_last_copy's_wavenumbers_cm-1": "160 224 268 301 341 500", "structure_Å": "Al 2.23 11.24 2.60; F 3.78 11.81 3.42; Al -1.51 3.31 2.42; F -1.42 4.84 3.53; Al 6.95 5.34 1.52; F 6.41 5.97 3.17; Al 0.77 1.42 2.33; F -0.11 2.63 3.39; Al 4.77 3.74 2.11; F 3.49 4.68 3.14; Al 3.56 1.27 2.03; F 2.28 1.76 3.30; Al 3.46 8.29 2.14; F 4.81 7.89 3.34; Al -0.73 6.43 2.82; F -2.17 7.50 3.42; Al -3.84 7.80 2.70; F -3.69 9.54 3.29; Al 2.25 5.41 2.04; F 0.94 5.58 3.25; Al 1.05 8.89 2.68; F 0.16 7.76 3.81"}}, {"copies": 12, "per_nm²": 12.1, "each_further_copy_eV": {"rev-vdW-DF2": -0.38, "r²SCAN+rVV10": -1.39, "optB88-vdW": -0.01, "RPBE": -0.18, "range": "1.38 eV, 282% of their mean size (1.38 eV without RPBE)", "signs": "too near zero to tell"}, "mean_of_all_copies_eV": {"rev-vdW-DF2": -1.99, "r²SCAN+rVV10": -2.55, "optB88-vdW": -1.93, "RPBE": -1.62}, "in_rev-vdW-DF2": {"copies_by_their_bonds": {"Al to 4 Al": 5, "Al to 2 Al": 4, "Al to 1 Al": 2, "Al to 4 Al and 1 Ni": 1}, "bonds_to_the_slab_Å": {"Al–Al": "2.62 to 3.06", "Al–Ni": "2.92"}, "to_the_nearest_other_copy_Å": "1.82 to 2.80", "contacts_of_bonding_length_between_copies": {"Al–Al": 21, "Al–F": 11}, "work_function_eV": 4.57, "largest_move_of_a_slab_atom_Å": 0.25, "the_last_copy_is_bonded": "Al to 4 Al", "the_last_copy's_wavenumbers_cm-1": "104 128 142 178 216 727", "structure_Å": "Al -0.96 3.94 1.62; F -0.40 4.33 3.34; Al 4.70 8.76 2.85; F 6.34 8.72 3.61; Al -0.59 7.55 2.18; F 0.48 6.63 3.33; Al 7.83 1.89 2.04; F 8.56 0.90 3.45; Al 1.21 5.03 2.79; F 2.71 5.65 3.53; Al 2.20 8.69 1.67; F 2.91 8.62 3.38; Al 1.65 2.23 1.92; F 1.88 3.39 3.31; Al 3.99 0.64 1.76; F 4.47 1.57 3.32; Al 4.16 5.61 2.41; F 4.78 6.99 3.33; Al 5.47 2.88 2.42; F 4.78 4.22 3.44; Al -2.65 8.94 2.46; F -2.59 10.60 3.28; Al 7.27 5.73 1.78; F 7.27 5.63 3.47"}}], "denser_layers": "With 13 copies PET-MAD's relaxations left no such layer: a copy broke up (17 starts); a copy rose out of contact with the slab (15 starts). DFT didn't try that count. So the last row is where the search ended, and a real layer may saturate before or after it.", "unevenness": "In rev-vdW-DF2 these counts lie above patches of a thinner and a denser layer: 6 (0.21 eV a cell). Either the copies gather into islands, or the cell or the search missed a lower arrangement.", "whether_the_methods_agree_on_further_copies": {"margin_eV": 0.05, "on_each_member's_sign": {"agree": 6, "disagree": 0, "too_close_to_tell": 1}, "on_each_pair's_order": {"agree": 16, "disagree": 3, "too_close_to_tell": 2}}, "run_times": ["a search for a fragment's layers with the learned potential PET-MAD (112 atoms): 1,901 s on 16 vCPUs (AMD EPYC).", "anneals by molecular dynamics, and relaxations with a learned potential, and not DFT, 7 runs (86 to 108 atoms): 90 to 138 s each on one shared H100.", "relaxations with a learned potential, and not DFT, 7 runs (86 to 108 atoms): 1 to 4 s each on one shared H100.", "rev-vdW-DF2 relaxation of a slab in our DFT code, 28 runs (84 to 108 atoms): 34 to 229 s each on 16 vCPUs (AMD EPYC, Intel Xeon).", "rev-vdW-DF2 single point on a slab in our DFT code, with a search for lower electronic states, 9 runs (84 to 108 atoms): 25 to 516 s each on 16 vCPUs (AMD EPYC, Intel Xeon).", "r²SCAN+rVV10 single point on a slab in our DFT code, with a search for lower electronic states, 8 runs (84 to 108 atoms): 139 to 437 s each on 16 vCPUs (AMD EPYC, Intel Xeon).", "optB88-vdW single point on a slab in our DFT code, with a search for lower electronic states, 8 runs (84 to 108 atoms): 37 to 157 s each on 16 vCPUs (AMD EPYC, Intel Xeon).", "RPBE single point on a slab in our DFT code, with a search for lower electronic states, 8 runs (84 to 108 atoms): 28 to 104 s each on 16 vCPUs (AMD EPYC, Intel Xeon).", "rev-vdW-DF2 force constants of an adsorbate by finite differences in our DFT code, 7 runs (86 to 108 atoms): 103 to 568 s each on 16 vCPUs (AMD EPYC, Intel Xeon)."]}